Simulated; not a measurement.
{"formula": "CsBr", "space_group": "Pm-3m", "property": "the electronic and static permittivities, Born charges and optical vibrations at Γ", "method": {"name": "the dielectric response, starting from the crystal as relaxed in PBE0", "program": "our DFT code", "run_in": "PBE0", "as_run": ["Our DFT code calculated the response to a field and the vibrations at Γ by perturbation theory in PBE0, for the relaxed crystal."], "by_quantity": ["birefringence: PBE0, of the electrons alone, at long wavelengths; in size", "refractive index: PBE0, of the electrons alone, at long wavelengths"], "in_general": "Perturbation theory gives the electronic permittivity and, except in most magnets, the Born charges. Where it can't take the ground state's functional, another stands in. Harmonic vibrations give the ions' part. Against measurements, r²SCAN's electronic permittivity was typically 5% off (HSE06's 2%), at worst 31% high or 66% low, and the top frequency 3%. Across 120 crystals, r²SCAN's static permittivity was typically 4% off below 20, and 21% above. Our DFT code gives the electrons' response and force constants. A repeat uses VASP. Our own scripts take slopes where runs give only forces or Berry phases, impose symmetry and sum rules, find the modes, and apply Gonze and Lee's formulas."}, "notes": ["Our DFT code calculated the response to a field and the vibrations at Γ by perturbation theory in PBE0, for the relaxed crystal."], "structure": {"cell": {"a": 4.351}, "sites": [["Cs", "1a", 0, 0, 0], ["Br", "1b", 0.5, 0.5, 0.5]], "relaxed_in": "PBE0", "starting_structure": "a measured one from the Crystallography Open Database"}, "values": {"electronic_permittivity": 2.8, "static_permittivity": 8.5, "refractive_index": 1.674, "birefringence": 0, "lowest_optical_vibration_at_Γ_in_cm⁻¹": 60, "highest_vibration_at_Γ_without_the_longitudinal_shift_in_cm⁻¹": 60, "highest_vibration_at_Γ_with_the_longitudinal_shift_in_cm⁻¹": 104}, "notes_on_the_results": {"notes": ["Electronic permittivity ε∞, with the ions held: 2.80. Well below the gap and above the vibrations, the mean gives a refractive index of 1.674.", "Born charges in e, as means over directions: Cs +1.30, Br −1.30.", "Static permittivity, with the ions free and the cell held: 8.46. The ions' part comes from the vibration at 60 cm⁻¹, whose kinetic energy is 62% Br and 38% Cs.", "Optical vibrations at Γ, without the longitudinal shift, in cm⁻¹: 60* (×3). Those marked * are infrared-active. With the field that a long polar wave brings, the highest frequency in any direction is 104 cm⁻¹."]}, "run_times": {"this_calculation": ["Our DFT code, PBE0 DFPT Γ-point phonons with their ground state (2 atoms, 108 k-points): 15 s on 16 vCPUs (Intel Xeon).", "Our DFT code, PBE0 single point (2 atoms, 32 k-points): 3 s on 16 vCPUs (Intel Xeon).", "Our DFT code, PBE0 DFPT permittivity and Born charges with their ground state, 2 runs (2 atoms): 5 s (32 k-points) and 46 s (108 k-points) on 16 vCPUs (Intel Xeon).", "Together these used 18 vCPU-minutes."]}}